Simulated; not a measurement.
{"formula": "CsPbRhCl6", "space_group": "P312", "property": "effective masses", "method": {"name": "r²SCAN+rVV10 without spin–orbit coupling or phonons, as the bare bands' conductivity masses, averaged over each edge's carriers at 300 K", "program": "The DFT code and BoltzTraP2 26.3.1"}, "notes": ["A carrier's mass is the harmonic mean over directions.", "The distance to the next band is the least at one k-point, among the states within 0.1 eV of the edge.", "A density-of-states mass gives the effective density of states at 300 K, and can lie under the conductivity mass where a band isn't parabolic.", "Spin–orbit coupling on its heavy atoms can change the masses markedly.", "Coordinates of k are in the reciprocal axes of the conventional cell.", "The remaining notes are on the crystal's structure and ground state.", "In our tests on compounds of Rh, Ir, Pd, Pt or Au with oxygen or a halogen, the gap in r²SCAN+rVV10 was typically 30 to 50% narrower than HSE06's, which may itself be too wide."], "caution": "Some of these results are doubtful; see the notes after them.", "values": {"electron_mass_mₑ": 5.8, "electron_masses_by_direction_mₑ": {"in the ab plane": 6.1, "along c": 5.2}, "electron_density_of_states_mass_mₑ": 10, "effective_density_of_conduction_states_at_300_K_per_cm3": 8.4e+20, "conduction_bottom_at": "near k = (0.67, −0.33, 0.17)", "distance_to_the_next_conduction_band_eV": 0.04, "hole_mass_mₑ": 15, "hole_masses_by_direction_mₑ": {"in the ab plane": 26, "along c": 8.5}, "hole_density_of_states_mass_mₑ": 10, "effective_density_of_valence_states_at_300_K_per_cm3": 8.5e+20, "valence_top_at": "A", "distance_to_the_next_valence_band_eV": 0.35}, "structure": {"cell": {"a": 6.911, "c": 7.347}, "sites": [["Cs", "1a", 0, 0, 0], ["Pb", "1d", "1/3", "2/3", 0.5], ["Rh", "1f", "2/3", "1/3", 0.5], ["Cl", "6l", 0.3931, 0.0576, 0.6901]], "relaxed_in": "r²SCAN+rVV10", "starting_structure": "a calculated one from the Alexandria database"}, "ground_state": {"method": "r²SCAN+rVV10", "program": "dft", "energy_above_hull_meV_per_atom": 97, "magnetic_order": "none"}, "notes_on_the_results": {"on_the_method": {"known_error": "We have no test on bands as narrow as its electrons' and holes', whose masses depend strongly on the functional, and whose real carriers often hop as small polarons."}}, "run_times": {"this_property": ["r²SCAN+rVV10 single point with band energies, 3 runs (9 atoms, 48 k-points): from 10 s (bands at 1 k-point) to 16 s (bands at 33 k-points) on 4 vCPUs (Intel Xeon), summing to 39 s.", "r²SCAN+rVV10 single point with band energies, 3 runs (9 atoms, 48 k-points): from 6 s (bands at 169 k-points) to 35 s (bands at 320 k-points) on 16 vCPUs, summing to 58 s.", "BoltzTraP2, band interpolation and Boltzmann transport (9 atoms, 5 bands, 183 irreducible k-points): 5 s on 4 vCPUs (Intel Xeon).", "Together these used 18 vCPU-minutes."]}}